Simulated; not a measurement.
{"formula": "CuFeO2", "space_group": "R-3m", "property": "phonon spectrum", "method": {"name": "harmonic phonons by finite displacements in r²SCAN+U", "program": "The DFT code for the forces and phonopy 4.13 for the interpolation, with our own scripts for the force constants and sums", "known_error": "In our tests of r²SCAN on magnetic insulators, mostly with a U, the highest optical frequency at Γ, without any longitudinal shift, was typically 1% from the measured one and at worst 35% (17 crystals), and the entropy, which lacks the spins' part, up to 22% too low (4)."}, "notes": ["The force constants are from frozen waves at 14 distinct wavevectors, on a superlattice that is at least 12 Å across.", "In its magnetic state the force constants repeat in a cell 2 times the primitive one, in which modes are counted.", "The LO–TO splitting is from Born charges and ε∞ found by perturbation theory with PBEsol+U, on the crystal as relaxed in PBEsol+U, with a U of 3.5 eV on Fe, so the longitudinal modes and the highest frequency are less sure than the rest.", "The modes are counted in a larger cell than the crystal's primitive one, and each wave holds several of the crystal's own. So Γ, the zone's boundary and a wave that doubles the cell are here the larger cell's, and no frequency counts as the crystal's value at one of those.", "The sums over the modes are given whether or not the crystal survives to each temperature, and leave out anharmonicity, thermal expansion and the spins' part.", "An instability between the calculated wavevectors could be missed, as could a weak one to a uniform strain.", "The Debye temperature is that of a Debye spectrum with the same mean frequency, and can lie far from the usual one, which rests on the sound waves.", "The dispersion's lines are in the reciprocal axes of the conventional cell, and run from Γ up to the wave that doubles the cell in which modes are counted, so each point also has the modes that are folded onto it. A point with * is interpolated, which is least sure for the lowest branches, and can make a real mode imaginary. At ζ = 0 the longitudinal modes have their shift for that direction. The moments make some equivalent directions unlike. Each line is only one of those, and its indices don't say which.", "Wavevectors q are in the reciprocal axes of the conventional cell.", "The remaining notes are on the crystal's structure and ground state.", "r²SCAN binds monovalent Cu in oxides too weakly against divalent Cu and the metal, by about 0.1 eV for each Cu atom in our test against measurement. So it makes Cu₂O unstable against CuO and Cu, though the real one is stable.", "In our tests on oxides, the gap in r²SCAN with a U missed measured ones by 0.5 eV on average, and was about as often too wide as too narrow.", "r²SCAN+U can choose the wrong magnetic order, or give one to a crystal that really has none."], "caution": "The crystal's structure or ground state is in some doubt; see the notes after the results.", "values": {"has_imaginary_modes": false, "highest_frequency_cm-1": 728, "dispersion_in_the_larger_cell_cm-1": {"(ζ, 0, 0)": {"ζ = 0": [0, 0, 0, 73, 96, 131, 133, 145, 172, 210, 334, 347, 352, 352, 354, 359, 384, 426, 481, 500, 622, 626, 647, 687], "ζ = 3/8*": [65, 78, 93, 95, 113, 129, 171, 199, 218, 236, 328, 343, 349, 358, 393, 409, 410, 424, 494, 511, 611, 634, 641, 658], "ζ = 3/4": [68, 84, 93, 97, 136, 151, 161, 198, 231, 236, 276, 334, 343, 361, 384, 391, 402, 424, 486, 495, 592, 604, 669, 696], "ζ = 9/8*": [65, 71, 85, 94, 118, 131, 133, 179, 196, 219, 292, 323, 342, 357, 381, 382, 404, 411, 427, 493, 610, 628, 658, 714], "ζ = 3/2": [56, 73, 96, 98, 135, 142, 177, 182, 207, 213, 332, 357, 359, 378, 392, 411, 419, 435, 478, 500, 603, 626, 645, 667]}, "(ζ, ζ, 0)": {"ζ = 0": [0, 0, 0, 73, 96, 130, 133, 145, 172, 210, 334, 339, 352, 352, 354, 361, 384, 426, 486, 500, 622, 626, 647, 687], "ζ = 1/6*": [77, 82, 89, 91, 92, 119, 170, 172, 248, 264, 268, 280, 350, 362, 366, 374, 408, 409, 506, 513, 610, 629, 653, 671], "ζ = 1/4": [71, 81, 85, 86, 116, 123, 152, 200, 234, 254, 292, 318, 331, 379, 386, 392, 396, 421, 502, 503, 610, 629, 641, 677], "ζ = 1/3*": [74, 77, 84, 91, 121, 135, 170, 195, 250, 280, 297, 308, 352, 375, 384, 404, 410, 420, 497, 507, 606, 616, 653, 672], "ζ = 1/2": [56, 73, 96, 98, 135, 142, 177, 182, 207, 213, 332, 357, 359, 378, 393, 412, 419, 435, 478, 500, 603, 626, 645, 667]}, "(0, 0, ζ)": {"ζ = 0": [0, 0, 0, 73, 96, 130, 131, 145, 172, 210, 334, 346, 352, 352, 354, 355, 361, 384, 426, 500, 626, 643, 668, 687], "ζ = 3/8*": [16, 16, 68, 71, 96, 127, 128, 143, 173, 210, 328, 339, 346, 354, 357, 359, 361, 388, 427, 497, 620, 649, 664, 698], "ζ = 3/4": [31, 31, 66, 97, 119, 120, 131, 140, 174, 209, 319, 321, 338, 346, 366, 366, 368, 396, 432, 490, 612, 658, 659, 716], "ζ = 9/8*": [44, 44, 59, 97, 109, 109, 137, 177, 190, 209, 289, 312, 334, 339, 372, 372, 374, 401, 438, 481, 605, 651, 665, 726], "ζ = 3/2": [50, 50, 56, 97, 103, 104, 137, 177, 208, 244, 244, 309, 332, 337, 374, 374, 377, 403, 440, 477, 602, 647, 667, 728]}}, "density_of_states": {"bin_width_cm-1": 40, "percent_of_modes": [0, 8, 11, 8, 7, 6, 3, 4, 10, 10, 9, 1, 7, 0, 2, 6, 6, 2, 0]}, "mean_frequency_cm-1": 328, "mean_frequency_by_element_cm-1": {"Cu": 158, "Fe": 237, "O": 457}, "debye_temperature_of_the_mean_frequency_K": 628, "widest_gap_cm-1": 66, "branch_groups": [{"branches": 20, "range_cm-1": [0, 517], "kinetic_energy_percent": {"O": 42, "Fe": 30, "Cu": 28}}, {"branches": 4, "range_cm-1": [583, 728], "kinetic_energy_percent": {"O": 90}}], "zero_point_energy_meV_per_atom": 60.9, "vibrational_free_energy_meV_per_atom": {"50 K": 61, "100 K": 59, "200 K": 48, "298 K": 29, "600 K": -66, "1000 K": -248}, "vibrational_entropy_J_per_K_mol_atoms": {"50 K": 2.0, "100 K": 6.3, "200 K": 14.8, "298 K": 22.0, "600 K": 37.2, "1000 K": 49.5}, "isochoric_heat_capacity_J_per_K_mol_atoms": {"50 K": 4.0, "100 K": 8.9, "200 K": 16.0, "298 K": 19.7, "600 K": 23.4, "1000 K": 24.3}, "isochoric_specific_heat_at_298_K_J_per_g_K": 0.521, "mean_on_site_force_constant_N_per_m": {"Cu": 170, "Fe": 225, "O": 217}, "rms_displacement_along_one_axis_at_298_K_Å": {"Cu": 0.111, "Fe": 0.074, "O": 0.075}, "rms_displacement_along_one_axis_at_0_K_Å": {"Cu": 0.05, "Fe": 0.04, "O": 0.053}, "rms_displacement_by_axis_at_298_K_Å": {"Cu": {"c": 0.064, "perpendicular to c": 0.129}, "Fe": {"c": 0.086, "perpendicular to c": 0.066}, "O": {"c": 0.068, "perpendicular to c": 0.079}}}, "measured": ["The measured highest Raman-active phonon that isn't an LO mode is 692 cm⁻¹, by Raman scattering, on a single crystal (Salke et al., Vibrational Spectroscopy, 2015).", "A measured frequency includes anharmonicity, which a harmonic one leaves out, and a mode that the measurement doesn't see can lie higher.", "Measured: heat capacity 19.13 cal/(mol K) (298 K).", "Measured: heat capacity 19.13 cal/(mol K), or 20.01 J/(K·mol of atoms) (298 K).", "Measured: standard entropy 88.9 J/(mol K) (298 K).", "Measured: standard entropy 88.9 J/(mol K), or 22.2 J/(K·mol of atoms) (298 K)."], "structure": {"cell": {"a": 3.04, "c": 17.134}, "sites": [["Cu", "3a", 0, 0, 0], ["Fe", "3b", 0, 0, 0.5], ["O", "6c", 0, 0, 0.1066]], "relaxed_in": "r²SCAN+U (U = 2.5 eV on Fe)", "starting_structure": "a measured one from the Crystallography Open Database"}, "ground_state": {"method": "r²SCAN+U", "program": "dft", "energy_above_hull_meV_per_atom": 12, "magnetic_order": "antiferromagnetic"}, "notes_on_the_results": {"notes": ["At Γ the optical modes are at 73, 96, 130, 131, 145, 172, 210, 334, 334, 352, 352, 354, 354, 361, 384, 426, 500, 622, 626, 647 and 687 cm⁻¹. That is without the field of a longitudinal wave, which raises no mode above the highest.", "On the zone's boundary, where a wave doubles the cell, the lowest mode at each point is 50 cm⁻¹ at q = (0, 0, 3/2), 56 cm⁻¹ at q = (1/2, 0, 1/2), 72 cm⁻¹ at q = (1/4, 1/4, 3/4), 81 cm⁻¹ at q = (0, 1/4, 5/4) and 81 cm⁻¹ at q = (1/4, 0, 1/4). The softest has 67% of its kinetic energy on Fe and 33% on O, and moves the atoms mostly perpendicular to c.", "The forces are those of its calculated antiferromagnetic order at 0 K.", "The remaining notes are on the crystal's structure and ground state.", "In its magnetic order, a distortion strains the crystal by up to 0.2%, which is averaged out in the structure that is given."]}, "run_times": {"this_property": ["r²SCAN+U single point, 153 runs (spin-polarised): from 67 s (16 atoms, 384 k-points) to 19 min (64 atoms, 96 k-points) on 16 vCPUs, summing to 15 h.", "PBEsol+U single point (16 atoms, 54 k-points, spin-polarised): 32 s on 4 vCPUs (Intel Xeon).", "PBEsol+U single point, 2 runs (16 atoms, spin-polarised): 17 s (288 k-points) and 25 s (240 k-points) on 16 vCPUs.", "PBEsol+U relaxation (16 atoms, 120 k-points, spin-polarised, 6 steps): 22 s on 16 vCPUs (Intel Xeon).", "PBEsol+U single point with band energies, 2 runs (16 atoms, 240 k-points, spin-polarised): 30 s (bands at 205 k-points) and 34 s (bands at 30 k-points) on 16 vCPUs (Intel Xeon).", "PBEsol+U DFPT permittivity and Born charges with their ground state (16 atoms, 240 k-points, spin-polarised): 51 min on 32 vCPUs (Intel Xeon).", "phonopy, phonon spectrum and thermal properties from given force constants (8 atoms): 3 s on 4 vCPUs (AMD EPYC).", "phonopy, phonon density of states from given force constants (8 atoms): 3 s on 4 vCPUs (AMD EPYC).", "phonopy, phonon dispersion from given force constants (8 atoms): 1 s on 4 vCPUs (AMD EPYC).", "Together these used 272 vCPU-hours."]}}